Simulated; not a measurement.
{"formula": "Ga2SnSe4", "space_group": "Cccm", "property": "effective masses", "method": {"name": "r²SCAN+rVV10 without spin–orbit coupling or phonons, as the bare bands' conductivity masses, averaged over each edge's carriers at 300 K", "program": "The DFT code and BoltzTraP2 26.3.1", "known_error": "In our tests against HSE06 with spin–orbit coupling, r²SCAN's mean masses were 8% off for the electrons of 12 semiconductors and 13% off for the holes of nine, which were mostly too light."}, "notes": ["A carrier's mass is the harmonic mean over directions.", "The distance to the next band is the least at one k-point, among the states within 0.1 eV of the edge.", "Spin–orbit coupling on its heavy atoms can change the masses markedly.", "Coordinates of k are in the reciprocal axes of the conventional cell.", "The remaining notes are on the crystal's structure and ground state.", "The gap in r²SCAN+rVV10 is typically 20 to 30% too narrow, by our tests."], "structure": {"cell": {"a": 6.26, "b": 10.628, "c": 10.673}, "sites": [["Ga", "8l", 0.0017, 0.2622, 0], ["Sn", "4a", 0, 0, 0.25], ["Se", "8k", 0.25, 0.25, 0.1736], ["Se", "8l", 0.2325, 0.9227, 0]], "relaxed_in": "r²SCAN+rVV10", "starting_structure": "a calculated one from the Alexandria database"}, "values": {"electron_mass_mₑ": 0.34, "electron_masses_by_direction_mₑ": {"along c": 0.23, "along a": 0.34, "along b": 0.7}, "electron_density_of_states_mass_mₑ": 0.86, "effective_density_of_conduction_states_at_300_K_per_cm3": 2e+19, "conduction_bottom_at": "near k = (0.25, 1, 0)", "distance_to_the_next_conduction_band_eV": 0.2, "hole_mass_mₑ": 0.45, "hole_masses_by_direction_mₑ": {"along c": 0.27, "along b": 0.4, "along a": 2.7}, "hole_density_of_states_mass_mₑ": 0.8, "effective_density_of_valence_states_at_300_K_per_cm3": 1.8e+19, "valence_top_at": "zone-boundary point k = (0, 1, 0)", "distance_to_the_next_valence_band_eV": 0.48}, "ground_state": {"method": "r²SCAN+rVV10", "program": "dft", "energy_above_hull_meV_per_atom": 38, "magnetic_order": "none"}, "run_times": {"this_property": ["r²SCAN+rVV10 single point with band energies, 6 runs (14 atoms, 32 k-points): from 9 s (bands at 32 k-points) to 33 s (bands at 320 k-points) on 16 vCPUs (AMD EPYC), summing to 2.1 min.", "r²SCAN+rVV10 single point with band energies (14 atoms, 32 k-points, bands at 2 k-points): 11 s on 4 vCPUs (AMD EPYC).", "BoltzTraP2, band interpolation and Boltzmann transport (14 atoms, 5 bands, 706 irreducible k-points): 13 s on 4 vCPUs (AMD EPYC).", "Together these used 36 vCPU-minutes."]}}